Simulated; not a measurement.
{"formula": "Sc2Nb", "space_group": "C2/m", "property": "orbital make-up of the electronic states", "method": {"name": "r²SCAN, with Löwdin's projections of the states", "program": "our DFT code", "known_error": "In our tests on 61 crystals, our DFT code and VASP agreed within 0.05 eV on a centre and 1 point on a share nine times in ten, but another choice of orbitals often changes a share by 10 to 60% of itself, and typically moves a centre by 0.1 eV, or by 0.3 for an early metal's d and 0.7 for a metal's p."}, "notes": ["Our DFT code projects the states on free atoms' orbitals, made orthogonal by Löwdin's method, and our own script averages over energy, so counts and shares are approximate.", "A shell's centre is the mean energy of the middle 80% of its filled states, over all its element's atoms, and its marks are the means around their 10% and 90% points. Its count includes its share of the bonds, so a formally empty shell has one too.", "Energies are from the Fermi level, and states are counted down to −17 eV. A shell may have gaps between its marks, so its centre is a mean and needn't be a level. Weight in a distant band can pull a mark far out, and the centre too.", "Densities of states are of both spins, and are converged to about 5%, except beside narrow peaks and in dips. Those at the Fermi level are averaged over about 0.1 eV, so beside a steep edge they take in its tail.", "The rest of the states lies in shells that aren't named, such as most elements' outer s, or in no orbital, as between the atoms. Most metals' empty p shells aren't projected on, so their neighbours' counts and shares take in part of that weight.", "The d shell of Sc is wide enough to take in part of the neighbours' states, so its weight in the filled states and at the Fermi level can be too high."], "structure": {"cell": {"a": 11.665, "b": 3.088, "c": 8.626, "beta": 122.25}, "sites": [["Sc", "4i", 0.1153, 0, 0.3412], ["Sc", "4i", 0.3555, 0, 0.9766], ["Nb", "4i", 0.3832, 0, 0.3397]], "relaxed_in": "r²SCAN", "starting_structure": "a calculated one from the Open Quantum Materials Database"}, "values": {"filled_shells": {"Sc 3d": {"electrons_per_atom": 1.8, "centre_eV": -1.11, "lower_mark_eV": -2.4, "upper_mark_eV": -0.2}, "Nb 4d": {"electrons_per_atom": 4.5, "centre_eV": -1.46, "lower_mark_eV": -2.6, "upper_mark_eV": -0.4}}, "states_at_the_fermi_level_per_eV_per_atom": 0.85, "mean_states_per_eV_per_atom_in_ranges_from_the_fermi_level": {"−1.5 to 0 eV": 1.2, "−0.3 to 0 eV": 1.08, "0 to 0.3 eV": 0.65, "0 to 1.5 eV": 1.34}, "shares_at_the_fermi_level_percent": {"Sc 3d": 58, "Nb 4d": 29, "the rest": 13}, "states_at_the_fermi_level_per_eV_per_atom_of_its_element": {"Sc 3d": 0.74, "Nb 4d": 0.73}}, "ground_state": {"method": "r²SCAN", "program": "our DFT code", "energy_above_hull_meV_per_atom": 80, "magnetic_order": "none"}, "notes_on_the_results": {"notes": ["Within 1.5 eV of the Fermi level the density of states, per eV and atom and averaged over about 0.1 eV, is highest (2.01) at the upper end of that range. Within 1.5 eV of the Fermi level it is lowest (0.61) at +0.20 eV."]}, "run_times": {"this_property": ["Our DFT code, r²SCAN single point with density of states (6 atoms, 12×12×12 k-mesh, 23×23×23 k-mesh for the density of states): 93 s on 16 vCPUs (AMD EPYC)."]}}